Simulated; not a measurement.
{"formula": "SrScIn2", "space_group": "P4/mmm", "property": "optical response and colour of a metal", "method": {"name": "r²SCAN", "program": "dft", "known_error": "In our tests on 21 metals, its reflectance near 633 nm missed the measured one by 4 percentage points in the median, but by 19 to 28 in copper, TiN and AuAl₂, and in an earlier test by 38 in VN."}, "notes": ["The spectrum is that of independent particles, without local fields or spin–orbit coupling. The free electrons' damping isn't calculated, but taken as 0.1 eV. The transitions between bands are smeared by 0.1 eV, and their lifetimes, which would smooth peaks and dips, are left out.", "A reflectance is a flat surface's at normal incidence, and the colour is that of its mirror reflection in daylight. They and ε are means over polarisations. The film is free-standing and has that mean ε, and the sunlight is AM1.5G. The sphere is far smaller than the wavelength, and a value for a range is a mean over photon energy. The dip is the lowest clear local minimum from 390 to 750 nm, and its place is only rough.", "The lowest plasmon is taken as the first energy at which ε₁ rises through zero with an ε₂ under 2, or under 5 if that zero is sharp. The strongest peak of energy loss can lie far higher. Over 8 eV ε₁ often grazes zero, so the plasmon can be many eV wide, and another zero could have counted. Its energy hasn't been tested against measurement."], "caution": "The crystal's structure or ground state is in some doubt; see the notes after the results.", "values": {"unscreened_plasma_energy_of_free_electrons_eV": 4.38, "least_unscreened_plasma_energy_over_polarisations_eV": 3.21, "polarisation_of_plasmon_and_onset": "across c", "lowest_plasmon_eV": 11.38, "interband_onset_eV": null, "reflectance_percent": {"450 nm": 51, "550 nm": 58, "633 nm": 58, "650 nm": 58}, "permittivity_at_633_nm": {"ε1": -3.4, "ε2": 22}, "dip_in_reflectance": {"wavelength_nm": 460, "reflectance_percent": 51}, "interband_ε2": {"0.5 eV": 44, "0.75 eV": 33, "1 eV": 22, "1.25 eV": 19, "1.5 eV": 20, "2 eV": 21, "3 eV": 13, "5 eV": 3.7}, "plasmonic_quality_−ε1/ε2_at_633_nm": 0.15, "colour_CIELAB": {"L*": 80, "a*": -1, "b*": 5, "C*": 5}, "sunlight_absorbed_by_an_opaque_piece_percent": 41, "daylight_through_a_10_nm_film_percent": 24, "width_of_hyperbolic_range_eV": 0.0, "absorption_of_a_small_sphere_in_water_um2_per_um3": {"400 to 700 nm": 17, "700 to 1350 nm": 6.5}, "mean_interband_ε2_from_800_to_2500_nm": 26}, "structure": {"cell": {"a": 4.897, "c": 4.529}, "sites": [["Sc", "1a", 0, 0, 0], ["Sr", "1c", 0.5, 0.5, 0], ["In", "2e", 0, 0.5, 0.5]], "relaxed_in": "r²SCAN", "starting_structure": "a guess, made by putting other elements into a known structure and scaling its cell"}, "ground_state": {"method": "r²SCAN", "program": "dft", "energy_above_hull_meV_per_atom": 197, "magnetic_order": "none"}, "notes_on_the_results": {"notes": ["The free electrons' plasma energy is 4.38 eV (4.9 across c and 3.2 along c). The plasmon is given for light polarised across c, where the crystal conducts best. That polarisation's ε₁ first rises through zero at 1.31 eV, but with an ε₂ of 20 that is too damped to count as a plasmon. The lowest zero that is sharp, or has little loss, is the plasmon at 11.38 eV.", "Up to 8 eV, the mean ε₂ of the transitions between bands has local peaks of 24 at 1.8 eV and 4.4 at 6.3 eV. For light polarised across c, the ε₂ of the transitions between bands is already over 1 at 0.3 eV, the lowest energy that is looked at, so no onset is given. A clear window, in which it stays under 1 just above the plasmon, is looked for only where the plasmon lies under 5 eV.", "At 633 nm, depending on the polarisation, it reflects 60% across c and 53% along c, a contrast of 8 points by the unrounded values.", "The absorption of a small sphere of it in water has no strong, clear peak between 0.5 and 5 eV, but rises to 130 μm² per μm³ by 5 eV. The sphere's plasmon needs ε₁ near −3.5 and a small ε₂.", "From 2.67 eV to 3.20 eV, ε₁ is negative for one polarisation and positive for another, and that is the widest of several such stretches. But to count as hyperbolic it has to be larger in size than ε₂ in both, and no such range is 0.05 eV wide. Within that stretch it comes nearest at 2.88 eV, where ε is −5.2 + 14i across c and 1.9 + 12i along c.", "The remaining notes are on the crystal's structure and ground state.", "Started from a learned potential's guess instead, DFT relaxes the crystal into another form, with space group P4/mmm and 27.37 Å³ per atom, which is 6 meV per atom lower, and which the energy above the hull doesn't count."]}, "run_times": {"this_property": ["r²SCAN single point with independent-particle optics (4 atoms, 588 k-points, 294-point k-mesh for the optics, 66 bands, k·p interpolation between the k-points): 28 s on 4 vCPUs (AMD EPYC)."]}}